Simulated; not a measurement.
{"formula": "V3Ga", "space_group": "Fm-3m", "property": "altermagnetism and spin splitting", "method": {"name": "r²SCAN", "program": "dft", "known_error": "Its classing of a given order agreed with a second analysis for all 137 antiferromagnets in our tests, so it is as sure as the calculated order and structure."}, "notes": ["The remaining notes are on the crystal's structure and ground state.", "r²SCAN can choose the wrong magnetic order, or give one to a crystal that really has none."], "caution": "The crystal's structure or ground state is in some doubt; see the notes after the results.", "values": {"is_altermagnet": false, "largest_spin_moment_within_a_sphere_μB": 1.84}, "structure": {"cell": {"a": 6.066}, "sites": [["V", "4a", 0, 0, 0], ["V", "8c", 0.25, 0.25, 0.25], ["Ga", "4b", 0.5, 0.5, 0.5]], "relaxed_in": "r²SCAN", "starting_structure": "a calculated one from the Open Quantum Materials Database"}, "ground_state": {"method": "r²SCAN", "program": "dft", "energy_above_hull_meV_per_atom": 0, "magnetic_order": "antiferromagnetic"}, "notes_on_the_results": {"notes": ["In the calculated order, spins are opposed in all of the V2–V2 pairs at 3.03 Å and in none at 4.29 Å. An element's sites are numbered as they come in the structure. The real crystal's pattern can be another.", "It isn't an altermagnet, since an inversion takes one spin's atoms to the other's, which makes the two spins' bands the same at every k-point. None of the orders that were searched is one.", "The remaining notes are on the crystal's structure and ground state.", "Calculated moments can open a gap as narrow as this crystal's in one that is really a metal, as r²SCAN's do in TaSe₂, though a real gap may also be wider."]}}